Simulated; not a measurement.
{"formula": "Cs2RbZrCl6", "space_group": "R-3m", "property": "band gap", "method": {"name": "HSE06, without phonons or spin–orbit coupling", "program": "dft", "known_error": "We have no test on such magnets, and in our tests on 44 magnetic insulators of 3d metals HSE06 missed the measured gap by 0.7 eV on average."}, "notes": ["The least direct gap is taken within one spin.", "HSE06's band edges were sought on its k-mesh, at points where the ground state's bands lie at or near their edges, and where its own levels pointed to a narrower gap. So a place that symmetry doesn't fix is usually taken from those bands, and is only rough.", "Coordinates of k are in the reciprocal axes of the conventional cell.", "The remaining notes are on the crystal's structure and ground state.", "r²SCAN+rVV10 can choose the wrong magnetic order, or give one to a crystal that really has none."], "caution": "The crystal's structure or ground state is in some doubt; see the notes after the results.", "structure": {"cell": {"a": 8.022, "c": 18.589}, "sites": [["Cs", "6c", 0, 0, 0.2553], ["Rb", "3a", 0, 0, 0], ["Zr", "3b", 0, 0, 0.5], ["Cl", "18h", 0.1513, 0.8487, 0.5763]], "relaxed_in": "r²SCAN+rVV10", "starting_structure": "a calculated one from the Open Quantum Materials Database"}, "values": {"band_gap_eV": 1.5, "gap_type": "indirect", "valence_top_at": "near k = (0.29, 0.43, 0.43)", "conduction_bottom_at": "Γ", "least_direct_gap_eV": 1.66, "least_direct_gap_at": "zone-boundary point k = (0, 0.5, 1)", "sizes_of_the_largest_moments_within_atomic_spheres_μB": {"Zr": 0.56}}, "ground_state": {"method": "r²SCAN+rVV10", "program": "dft", "energy_above_hull_meV_per_atom": 65, "band_gap_eV": 0.47, "magnetic_order": "ferromagnetic", "kind_of_order_is_decided_in_this_method": false}, "notes_on_the_results": {"notes": ["Both edges belong to the majority spin.", "The remaining notes are on the crystal's structure and ground state.", "The crystal's relaxation began in space group Fm-3m with 10 atoms in the primitive cell, and didn't keep that symmetry.", "The magnetic order is undecided, since the lowest states are too close to rank with confidence. The spins lie 7.7 Å or more apart and hardly couple, so they would be paramagnetic at all but the lowest temperatures."]}, "run_times": {"this_property": ["HSE06 single point with band energies (10 atoms, 3×3×3 k-mesh, bands at 5 k-points, spin-polarised): 21 s on 16 vCPUs (AMD EPYC)."]}}